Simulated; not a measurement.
{"formula": "MgTe0.25Se0.75", "space_group": "P6_3mc", "property": "random alloy", "of": {"alloy": "MgTe1-xSex", "x": 0.75}, "method": {"name": "r²SCAN+rVV10 on a special quasirandom cell of 96 atoms, at 0 K and without the entropy of mixing; the gap is HSE06's without spin–orbit coupling, self-consistent on one k-point, plus what a dense mesh adds in the end members, and with degenerate band edges averaged", "program": "The DFT code, and icet 4.0 for the arrangement", "known_error": "In our tests on 14 alloys of tetrahedral semiconductors, the gap (with spin–orbit coupling, where that was calculated) was on average 0.2 eV narrower than the measured one (mostly at low temperature); and six alloys' interaction parameters lay on average 0.03 eV from those fitted to phase diagrams, usually above."}, "notes": ["The distances are means over each shared site's 4 nearest atoms.", "The formation energy is relative to hcp Mg, trigonal Se and trigonal Te."], "caution": "Some of these results are doubtful; see the notes after them.", "structure": {"cell": {"a": 4.294, "c": 6.945}, "sites": [["Mg", "2b", "1/3", "2/3", 0], [{"Te": 0.25, "Se": 0.75}, "2b", "1/3", "2/3", 0.3782]], "relaxed_in": "r²SCAN+rVV10", "starting_structure": "one between the relaxed MgTe and MgSe, both begun in the structure of MgTe, which is a measured one from the Crystallography Open Database"}, "values": {"band_gap_eV": 3.17, "band_gap_with_spin_orbit_eV": 3.0, "gap_type": null, "bowing_at_this_x_eV": null, "end_members_gaps_in_this_structure_eV": {"MgTe": 3.38, "MgSe": 3.68}, "mixing_energy_meV_per_atom": 12.4, "interaction_parameter_eV_per_shared_site": 0.132, "formation_energy_eV_per_atom": -1.336, "density_g_per_cm3": 3.46, "volume_Å3_per_atom": 27.73, "volume_above_vegards_law_percent": -0.2, "mean_nearest_neighbour_distances_Å": {"Mg–Te": 2.76, "Mg–Se": 2.58}}, "ground_state": {"method": "r²SCAN+rVV10", "program": "dft", "energy_above_hull_meV_per_atom": 26}, "notes_on_the_results": {"notes": ["The valence top has only 42% of its weight at Γ, unlike an end member's, so the gap counts as neither direct nor indirect. It may be narrower in a larger cell.", "The gap with spin–orbit coupling is HSE06's, less the 0.17 eV that the coupling takes from r²SCAN+rVV10's gap in this cell.", "The bowing has no value, since a band edge is unlike the end members'. Taken as they stand, the gaps would give 2.29 eV.", "Among measured and predicted phases the hull is of MgSe (Fm-3m) and MgTe (P6_3mc), and lies 14 meV per atom below the end members in this structure, from which the mixing energy is taken.", "The structure is the supercell's average, in MgTe's symmetry, and the atoms lie up to 0.24 Å from its sites. A learned potential took the relaxation's first steps, and DFT finished it.", "Another structure of this formula, one from Alexandria in space group R3m, lies 11 meV per atom above the crystal."]}, "run_times": {"this_property": ["r²SCAN+rVV10 single point, 3 runs (4 atoms): from 4 s (75 k-points) to 5 s (320 k-points) on 4 vCPUs (Intel Xeon 6975P-C), summing to 14 s.", "r²SCAN+rVV10 relaxation (4 atoms, 75 k-points, 4 steps): 7 s on 4 vCPUs (AMD EPYC 9R45).", "r²SCAN+rVV10 single point with band energies, 2 runs (4 atoms, 75 k-points): 4 s (bands at 3 k-points) and 14 s (bands at 60 k-points) on 4 vCPUs (Intel Xeon).", "r²SCAN+rVV10+SOC single point with band energies (4 atoms, 75 k-points, bands at 9 k-points): 8 s on 4 vCPUs (Intel Xeon 6975P-C).", "r²SCAN+rVV10+SOC single point with band energies (4 atoms, 75 k-points, with a search for the band edges over many further k-points): 5 s on 16 vCPUs (AMD EPYC).", "The learned potential PET-MAD, first guess at the structure, which DFT may not use (4 atoms): 12 s on 4 vCPUs (Intel Xeon).", "r²SCAN+rVV10 single point, 4 runs (4 atoms): from 5 s (486 k-points) to 7 s (144 k-points, spin-polarised) on 4 vCPUs (AMD EPYC), summing to 23 s.", "r²SCAN+rVV10 relaxation (4 atoms, 144 k-points, 4 steps): 7 s on 4 vCPUs (AMD EPYC).", "r²SCAN+rVV10 relaxation (96 atoms, 2×2×2 k-mesh, 4 steps): 2.1 min on 16 vCPUs (AMD EPYC).", "r²SCAN+rVV10 single point with band energies, 4 runs (4 atoms): from 4 s (24 k-points, bands at 4 k-points) to 7 s (144 k-points, bands at 64 k-points) on 4 vCPUs (AMD EPYC), summing to 20 s.", "r²SCAN+rVV10 single point with band energies (96 atoms, 1 k-point, bands at 1 k-point): 22 s on 16 vCPUs (AMD EPYC).", "The learned potential PET-MAD, relaxations of the shaken end members, with the choice of their supercell (96 atoms): 48 s on 4 vCPUs (Intel Xeon).", "HSE06 single point with band energies (4 atoms, 48 k-points, bands at 4 k-points): 11 s on 16 vCPUs (AMD EPYC).", "HSE06 single point with band energies, 3 runs (4 atoms, bands at 4 k-points): from 12 s (75 k-points) to 17 s (24 k-points) on 16 vCPUs (AMD EPYC), summing to 45 s.", "icet and the learned potential PET-MAD, search for a special quasirandom structure, and its relaxation to start DFT from (96 atoms): 57 s on 4 vCPUs (AMD EPYC).", "r²SCAN+rVV10+SOC single point with band energies, 2 runs (4 atoms, 24 k-points, bands at 4 k-points): 8 to 12 s each on 4 vCPUs (AMD EPYC).", "r²SCAN+rVV10+SOC single point with band energies (96 atoms, 1 k-point, bands at 1 k-point): 91 s on 16 vCPUs (AMD EPYC).", "HSE06 single point with unfolded bands (96 atoms, 1 k-point, bands at 1 k-point): 16 min on 32 vCPUs (AMD EPYC).", "Together these used 9.9 vCPU-hours.", "Of these, the runs added for a random alloy's supercell (methods run: r²SCAN+rVV10, a learned potential, HSE06, r²SCAN+rVV10+SOC) used 9.9 vCPU-hours.", "A calculation may also rest on runs that weren't added for it.", "Its runs, timed or not, include those on its pure end members."]}}